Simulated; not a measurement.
{"formula": "SrMgPt2Zn2", "space_group": "P-3m1", "property": "electric field gradients and quadrupole couplings", "method": {"name": "r²SCAN", "program": "dft", "known_error": "These runs use's own PAW data, which differ from the ground state's."}, "notes": ["The gradients are for atoms at rest. Vzz is the tensor's principal value of largest size. A coupling is the size of eQVzz/h, for the isotope's tabulated quadrupole moment Q (Stone, IAEA, INDC(NDS)-0833, 2021).", "Spin–orbit coupling is left out, which can move the gradients at and beside Pt. In our tests it moved some heavy elements' by next to nothing, and Bi's in Bi₂Se₃ by over half.", "We haven't compared a gradient at Pt with measurement, so the known error doesn't cover it."], "caution": "Some of these results are doubtful; see the notes after them.", "structure": {"cell": {"a": 4.371, "c": 7.2}, "sites": [["Sr", "1a", 0, 0, 0], ["Mg", "1b", 0, 0, 0.5], ["Pt", "2d", "1/3", "2/3", 0.3072], ["Zn", "2d", "1/3", "2/3", 0.6815]], "relaxed_in": "r²SCAN", "starting_structure": "a calculated one from the Alexandria database"}, "values": {"sites": {"Sr": {"Vzz_1e21_V_per_m2": -4.39, "asymmetry": 0.0, "isotope": "87Sr", "quadrupole_coupling_size_MHz": 32.4, "highest_NQR_line_MHz": 5.4}, "Mg": {"Vzz_1e21_V_per_m2": 0.6, "asymmetry": 0.0, "isotope": "25Mg", "quadrupole_coupling_size_MHz": 2.89, "highest_NQR_line_MHz": 0.867}, "Pt": {"Vzz_1e21_V_per_m2": 9.85, "asymmetry": 0.0, "Vzz_axis": "along c (towards a neighbouring Zn)"}, "Zn": {"Vzz_1e21_V_per_m2": 5.65, "asymmetry": 0.0, "isotope": "67Zn", "quadrupole_coupling_size_MHz": 16.7, "highest_NQR_line_MHz": 5.0}}}, "ground_state": {"method": "r²SCAN", "program": "dft", "energy_above_hull_meV_per_atom": 0, "magnetic_order": "none"}, "notes_on_the_results": {"notes": ["By Löwdin's projections in the DFT code, Pt's d orbitals hold 9.40 electrons, and dxy + dx²−y² − (dxz + dyz)/2 − dz² is −0.04, with z along the axis of Vzz. These counts move charge from anions to cations, so they compare only between sites with like neighbours, and to about 0.03 electron. A positive imbalance makes Vzz more positive, but uneven p orbitals, which aren't counted, often outweigh it.", "The gradient at Pt is what is left of large parts that cancel.", "At Sr, Mg and Zn, a coarser mesh of k-points may change the gradient by up to a quarter, or by 0.04 × 10²¹ V/m² where it is small."]}, "run_times": {"this_property": ["r²SCAN single point with electric field gradients (6 atoms, 3,600 k-points): 94 s on 4 vCPUs (Intel Xeon).", "r²SCAN single point with electric field gradients on a coarser k-mesh as a check (6 atoms, 1,944 k-points): 38 s on 4 vCPUs (Intel Xeon).", "r²SCAN single point (6 atoms, 847 k-points): 18 s on 4 vCPUs (AMD EPYC).", "Together these used 10 vCPU-minutes."]}}